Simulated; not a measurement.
{"material": "amorphous SiO₂/largely crystalline HfO₂ with an oxide layer of 75% Mg and 25% B", "family": "dipole layers between amorphous silica and largely crystalline hafnia", "design": {"dopant": "Mg", "codopant": "B", "share": 25}, "added_cations_1e14_per_cm2": {"B": 1.81, "Mg": 5.44}, "method": "Learned potentials made this structure. NEP89 quenched the two films, and PET-MAD relaxed them, and then, with every mass set to 25 u, melted the middle of the stack at 5000 K, held it at 3200 K for 4.5 ps, cooled it to 1400 K in 9 ps and then to 100 K, and relaxed it. r²SCAN at 500 eV (PAW, Γ point, dipole correction) then relaxed it for up to 12 steps, towards 0.12 eV/Å. Atoms tagged 0 stayed where the potentials put them, and those tagged 2 moved as one body. The undoped stacks' and crystalline oxides' values were calculated beforehand in the DFT code, with the same PAW files. A threshold shift is the vacuum step of a blank, which is the same stack with a layer of HfO₂, less this stack's.", "check_against_measurements": "This method missed its check: for six elements, differences between mean shifts were 0.32 V off, where 0.25 was allowed and predicting no change gives 0.44. That supports a large change's direction, and not its size. The other quantities are unchecked.", "limits": "There is no silicon channel, gate metal or fixed charge, and the layer was put at the interface by hand. The potentials have no explicit long-range electrostatics. PET-MAD's energies favour large dipoles more than r²SCAN's do, so it probably exaggerates differences between layers. The slab's free faces can set its gap. The melt's height is fixed by an assumed volume for each oxide, which the added thickness mostly repeats.", "note": "This is one small glass. Its step scatters from glass to glass by 0.6 to 1.2 V, depending on the layer, so only the mean of many is a prediction. A state's shares are as the DFT code divides it among the atoms, and another division would give other shares.", "zero_of_the_shifts": "The blank only adds HfO₂ to HfO₂, which should shift nothing, yet its vacuum step lies 0.26 ± 0.05 V from that of the stack with no layer, for an unknown cause. So the zero of these shifts is unsure by about that much, and those from the blank were mostly more negative than the measured ones. This layer's mean shift is negative from the blank and positive from the stack with no layer, so the calculation doesn't show which way it moves a threshold.", "threshold_shift_of_all_cells_V": {"mean": -0.248, "standard_error": 0.075, "cells": 127, "mean_from_the_stack_with_no_layer": 0.017}, "r2SCAN": {"vacuum_step_hafnia_less_silica_eV": -1.839, "slab_gap_eV": 3.921, "highest_filled_state_shares": {"O": 0.95, "Si": 0.04, "Hf": 0.0, "Mg": 0.01, "B": 0.0}, "lowest_empty_state_shares": {"O": 0.4, "Si": 0.0, "Hf": 0.59, "Mg": 0.0, "B": 0.0}, "threshold_shift_V": -0.16, "largest_force_left_eV_per_angstrom": 0.163, "dopants": {"B": {"effective_coordination_number": 3.44, "oxygen_bond_angstrom": 1.425, "share_of_its_oxygens_on_Si": 0.14, "share_of_its_oxygens_on_Hf": 0.71}, "Mg": {"effective_coordination_number": 3.97, "oxygen_bond_angstrom": 1.977, "share_of_its_oxygens_on_Si": 0.47, "share_of_its_oxygens_on_Hf": 0.58}}, "Si_O_Si_bridges": 42, "oxygens_on_one_Si": 12, "O_O_bonds": 0}, "HSE06_on_that_structure": {"vacuum_step_hafnia_less_silica_eV": -1.947, "slab_gap_eV": 5.053}, "structure_from_the_learned_potentials": {"cell_angstrom": [10.5, 10.5, 28.0], "elements": "O O O O Si O O Si O O O Si O O Si O O Si O O O O O O O O O O Si O Si O Si O O Si O Si O O O O Si O Si O O Si O O Si Si Si O O Si O O O O O Si Si O Si Si O Si Si Si O O O O O O O O O O O Hf Hf O Hf Hf O O O O O O O O O O O O O Hf O Hf O Hf O O O Hf O O O O Hf O O O O O Hf O Hf O Hf Hf Hf Hf Hf Hf Hf Hf O O O Hf Hf O O Hf O O O Hf O Hf O Mg Mg B O Mg O Mg Mg B O O O O O O Mg", "tags": "10111101010011110011001101001001100010001001010101010111000000010100100111211111222121211122212122222212121112221111221211211111212212222222111211111111111111111", "positions_angstrom": [[1.069, 1.812, 9.891], [8.316, 8.392, 5.314], [5.231, 3.768, 11.662], [0.633, 0.065, 11.796], [0.205, 1.595, 11.303], [7.844, 3.386, 12.02], [6.318, 6.711, 5.136], [5.22, 3.499, 10.004], [1.421, 1.264, 5.389], [6.269, 0.26, 10.361], [6.534, 1.057, 5.814], [5.37, 5.598, 5.827], [3.826, 10.007, 9.91], [0.827, 3.323, 15.528], [8.984, 7.57, 10.736], [9.086, 1.47, 10.848], [9.181, 1.003, 5.456], [1.27, 0.757, 8.686], [8.801, 9.566, 13.943], [9.404, 1.829, 17.078], [0.269, 9.429, 5.59], [5.67, 9.144, 5.622], [9.286, 7.49, 15.451], [3.469, 7.372, 9.169], [2.613, 5.385, 7.43], [8.025, 7.672, 12.018], [7.86, 4.992, 7.992], [8.038, 2.604, 7.172], [6.521, 4.034, 12.667], [3.978, 0.631, 5.59], [2.709, 4.539, 6.046], [9.103, 6.2, 9.915], [3.722, 8.477, 10.38], [3.137, 3.019, 6.343], [5.168, 0.045, 7.888], [8.206, 8.943, 8.214], [1.174, 9.771, 9.36], [0.126, 0.5, 5.973], [1.202, 4.577, 5.454], [2.591, 0.856, 7.76], [0.492, 2.691, 12.41], [9.595, 8.329, 7.636], [6.825, 8.054, 5.897], [4.497, 4.819, 9.29], [2.78, 1.459, 6.258], [4.48, 2.108, 9.576], [8.992, 4.563, 5.652], [10.032, 8.693, 14.599], [10.44, 6.802, 5.662], [6.811, 3.111, 9.721], [10.389, 5.257, 6.135], [1.046, 9.277, 10.902], [3.793, 6.082, 8.271], [10.451, 8.112, 10.974], [9.352, 3.666, 9.763], [7.527, 9.733, 15.018], [3.939, 5.173, 5.158], [8.042, 10.459, 7.649], [7.034, 8.044, 7.526], [0.086, 0.824, 7.585], [4.993, 6.322, 7.228], [9.786, 8.22, 6.02], [7.77, 4.099, 6.642], [8.172, 8.716, 9.803], [9.235, 4.966, 8.861], [5.006, 0.539, 9.443], [6.305, 4.276, 5.984], [5.329, 0.082, 6.265], [8.206, 2.815, 10.55], [7.97, 1.132, 6.537], [10.423, 5.112, 7.769], [2.413, 8.491, 11.345], [0.476, 9.708, 15.456], [1.806, 6.81, 19.278], [5.722, 7.084, 22.81], [4.189, 1.617, 16.958], [3.98, 3.613, 19.173], [9.046, 4.86, 14.099], [6.749, 0.197, 18.617], [6.677, 8.349, 14.81], [8.485, 1.833, 21.048], [1.765, 8.83, 22.437], [4.351, 0.081, 21.337], [6.955, 7.715, 17.803], [9.599, 3.583, 21.337], [8.842, 7.01, 17.408], [5.763, 5.327, 20.854], [2.848, 0.392, 14.95], [5.045, 8.05, 11.229], [4.534, 6.67, 14.414], [8.164, 7.079, 22.863], [2.912, 0.08, 22.861], [3.236, 5.331, 21.049], [6.958, 2.777, 16.867], [0.472, 7.082, 22.809], [2.11, 7.533, 15.326], [5.722, 3.58, 22.812], [0.514, 8.829, 20.852], [2.913, 3.58, 22.864], [1.764, 5.33, 22.436], [8.164, 0.08, 22.861], [7.017, 8.829, 22.438], [0.466, 7.779, 13.619], [1.765, 1.828, 22.437], [7.075, 5.869, 15.898], [0.513, 5.331, 20.85], [1.753, 9.947, 17.732], [8.088, 1.694, 18.701], [4.474, 7.17, 19.231], [3.236, 1.832, 21.048], [8.487, 8.83, 21.048], [8.484, 5.331, 21.047], [2.453, 2.169, 15.694], [6.607, 5.608, 12.893], [1.628, 5.665, 13.973], [1.296, 4.751, 18.574], [8.163, 3.582, 22.864], [5.763, 1.822, 20.855], [5.494, 7.144, 16.05], [0.512, 1.822, 20.853], [3.367, 1.755, 18.75], [10.084, 8.471, 17.897], [7.015, 1.829, 22.439], [10.093, 10.337, 17.245], [5.655, 9.063, 18.713], [3.382, 5.583, 18.703], [5.637, 2.097, 15.587], [0.067, 3.479, 17.576], [4.35, 3.582, 21.341], [8.009, 4.232, 15.591], [2.913, 7.08, 22.862], [5.764, 8.828, 20.854], [9.907, 6.403, 19.146], [9.601, 0.081, 21.335], [7.016, 5.33, 22.439], [3.236, 8.83, 21.047], [0.472, 3.582, 22.806], [4.351, 7.082, 21.338], [5.723, 0.082, 22.81], [0.472, 0.081, 22.809], [4.16, 10.491, 19.26], [2.63, 9.311, 16.073], [9.478, 0.313, 19.162], [9.601, 7.081, 21.335], [6.512, 0.493, 14.838], [0.32, 4.122, 13.68], [5.161, 6.787, 12.641], [1.4, 6.967, 14.272], [1.736, 2.17, 17.673], [3.293, 5.306, 15.039], [8.322, 9.905, 16.419], [6.752, 9.128, 11.172], [1.237, 8.608, 19.077], [0.715, 5.847, 19.372], [4.502, 8.802, 16.874], [4.034, 5.758, 16.858], [3.872, 3.324, 15.023], [6.5, 3.369, 14.208], [9.323, 3.329, 19.19], [9.342, 4.973, 16.938], [8.067, 6.665, 13.794]]}, "structure_after_r2SCAN": {"cell_angstrom": [10.5, 10.5, 28.0], "elements": "O O O O Si O O Si O O O Si O O Si O O Si O O O O O O O O O O Si O Si O Si O O Si O Si O O O O Si O Si O O Si O O Si Si Si O O Si O O O O O Si Si O Si Si O Si Si Si O O O O O O O O O O O Hf Hf O Hf Hf O O O O O O O O O O O O O Hf O Hf O Hf O O O Hf O O O O Hf O O O O O Hf O Hf O Hf Hf Hf Hf Hf Hf Hf Hf O O O Hf Hf O O Hf O O O Hf O Hf O Mg Mg B O Mg O Mg Mg B O O O O O O Mg", "tags": "10111101010011110011001101001001100010001001010101010111000000010100100111211111222121211122212122222212121112221111221211211111212212222222111211111111111111111", "positions_angstrom": [[0.972, 1.781, 9.915], [8.316, 8.392, 5.314], [4.966, 3.644, 11.522], [0.464, 0.001, 11.756], [0.046, 1.527, 11.282], [7.556, 3.39, 11.984], [6.318, 6.711, 5.136], [5.09, 3.453, 9.889], [1.421, 1.264, 5.389], [6.202, 0.282, 10.398], [6.534, 1.057, 5.814], [5.37, 5.598, 5.827], [3.778, 9.984, 9.879], [0.08, 3.318, 15.445], [8.946, 7.573, 10.654], [8.929, 1.483, 10.83], [9.181, 1.003, 5.456], [1.27, 0.757, 8.686], [7.696, 9.424, 13.586], [8.44, 1.878, 16.764], [0.269, 9.429, 5.59], [5.67, 9.144, 5.622], [8.145, 7.413, 15.207], [3.477, 7.344, 9.217], [2.613, 5.385, 7.43], [7.877, 7.487, 11.83], [7.86, 4.992, 7.992], [8.038, 2.604, 7.172], [6.154, 4.009, 12.56], [3.978, 0.631, 5.59], [2.709, 4.539, 6.046], [9.144, 6.243, 9.822], [3.7, 8.475, 10.413], [3.137, 3.019, 6.343], [5.168, 0.045, 7.888], [8.206, 8.943, 8.214], [1.157, 9.761, 9.339], [0.126, 0.5, 5.973], [1.202, 4.577, 5.454], [2.591, 0.856, 7.76], [0.278, 2.531, 12.498], [9.595, 8.329, 7.636], [6.825, 8.054, 5.897], [4.44, 4.789, 9.203], [2.78, 1.459, 6.258], [4.384, 2.06, 9.461], [8.992, 4.563, 5.652], [8.936, 8.577, 14.354], [10.44, 6.802, 5.662], [6.696, 3.109, 9.63], [10.389, 5.257, 6.135], [0.994, 9.253, 10.867], [3.793, 6.082, 8.271], [10.414, 8.078, 10.976], [9.242, 3.715, 9.854], [6.437, 9.659, 14.708], [3.939, 5.173, 5.158], [8.042, 10.459, 7.649], [7.034, 8.044, 7.526], [0.086, 0.824, 7.585], [4.993, 6.322, 7.228], [9.786, 8.22, 6.02], [7.77, 4.099, 6.642], [8.184, 8.796, 9.807], [9.235, 4.966, 8.861], [4.962, 0.514, 9.433], [6.305, 4.276, 5.984], [5.329, 0.082, 6.265], [8.038, 2.826, 10.525], [7.97, 1.132, 6.537], [10.423, 5.112, 7.769], [2.365, 8.515, 11.36], [-0.597, 9.606, 15.12], [0.841, 6.793, 19.053], [4.722, 7.049, 22.562], [3.302, 1.603, 16.673], [3.054, 3.597, 18.937], [8.369, 4.566, 14.142], [5.766, 0.156, 18.414], [5.563, 8.287, 14.592], [7.485, 1.797, 20.8], [0.765, 8.794, 22.189], [3.351, 0.046, 21.089], [5.964, 7.712, 17.589], [8.599, 3.547, 21.089], [7.793, 6.879, 17.176], [4.763, 5.292, 20.606], [1.854, 0.258, 14.751], [5.002, 8.131, 11.313], [3.816, 6.404, 14.238], [7.164, 7.043, 22.615], [1.912, 0.045, 22.613], [2.236, 5.296, 20.801], [5.99, 2.657, 16.688], [-0.528, 7.047, 22.561], [1.193, 7.447, 15.048], [4.722, 3.545, 22.564], [-0.486, 8.793, 20.604], [1.913, 3.545, 22.617], [0.764, 5.295, 22.189], [7.164, 0.044, 22.613], [6.017, 8.794, 22.19], [-0.635, 7.488, 13.51], [0.765, 1.793, 22.189], [6.158, 5.678, 16.031], [-0.487, 5.296, 20.602], [0.655, 9.78, 17.428], [7.094, 1.667, 18.448], [3.511, 7.105, 18.978], [2.236, 1.796, 20.8], [7.487, 8.794, 20.8], [7.484, 5.296, 20.799], [1.614, 2.065, 15.425], [6.211, 5.587, 12.812], [0.758, 5.542, 13.733], [0.356, 4.7, 18.42], [7.163, 3.547, 22.616], [4.763, 1.787, 20.607], [4.549, 6.962, 15.954], [-0.488, 1.786, 20.605], [2.508, 1.731, 18.483], [8.905, 8.467, 17.557], [6.015, 1.793, 22.191], [9.066, 10.316, 16.91], [4.654, 9.024, 18.47], [2.4, 5.535, 18.475], [4.752, 2.057, 15.26], [-0.775, 3.378, 17.408], [3.35, 3.546, 21.093], [7.178, 4.077, 15.592], [1.913, 7.045, 22.614], [4.764, 8.793, 20.606], [8.973, 6.455, 18.931], [8.601, 0.046, 21.088], [6.016, 5.295, 22.191], [2.236, 8.795, 20.799], [-0.528, 3.547, 22.558], [3.351, 7.047, 21.09], [4.723, 0.046, 22.562], [-0.528, 0.045, 22.561], [3.156, 10.434, 19.005], [1.663, 9.184, 15.856], [8.499, 0.301, 18.85], [8.601, 7.046, 21.087], [5.441, 0.416, 14.436], [-0.399, 3.916, 13.599], [4.989, 7.085, 12.922], [0.461, 6.811, 14.079], [0.839, 2.011, 17.48], [2.467, 5.14, 14.689], [7.281, 9.979, 16.04], [6.749, 9.18, 11.276], [0.002, 8.479, 18.756], [-0.237, 5.824, 19.167], [3.504, 8.686, 16.66], [3.025, 5.634, 16.616], [3.055, 3.176, 14.662], [5.867, 3.297, 14.046], [8.35, 3.28, 18.957], [8.54, 4.931, 16.814], [7.952, 6.278, 13.375]]}, "run_times": ["melt and quench of 2 cells with the learned potential PET-MAD, 64 runs (161 atoms): 2,740 to 5,607 s each on 4 vCPUs (AMD EPYC, Intel Xeon).", "r²SCAN relaxation, 128 runs (161 atoms): 110 to 922 s each on 16 vCPUs (AMD EPYC, Intel Xeon).", "HSE06 single point, 4 runs (161 atoms): 529 to 701 s each on 16 vCPUs (AMD EPYC, Intel Xeon)."]}